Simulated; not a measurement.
{"formula": "MoTe2", "space_group": "R3m", "property": "point defect", "of": {"defect": "Nb on Mo's site"}, "method": {"name": "DD-RSH-CAM supercell at one k-point, with the atoms held where r²SCAN+rVV10 left them after a search in PBEsol, and corrected for its size", "program": "VASP 6.6.1, with our DFT code for the band gap and the permittivities, and pydefect 0.10.1 for the correction", "known_error": "Four deep acceptors' levels were 0.4 to 1.2 eV deeper than measured."}, "notes": ["Charges from +1 to −1 were calculated, in a supercell of 48 atoms whose images lie 10.8 Å apart. There, at one mean-value k-point, away from Γ, VASP relaxed seven defect structures with PBEsol, and then, with r²SCAN+rVV10, the best at each charge that the defect held. A relaxation stops, often at its first step in the second functional, once it is predicted to gain under 4 meV more in the first or 8 meV in the second, and that gain is counted. One that runs out of steps may have up to 50 meV left. The size correction (after Kumagai and Oba) uses a static permittivity of 9 to 20 by axis.", "Where Nb has a partly filled d or f shell, its levels are less sure, since its structures and spins are r²SCAN's, and a hybrid too can misplace such a shell.", "Only the nearest neighbours are listed, so longer bonds may be left out.", "The remaining notes are on the crystal's structure and ground state.", "Without spin–orbit coupling, a narrow gap in r²SCAN+rVV10 of a compound of Sb, Te, Hg or Tl can be too wide as well as too narrow."], "caution": "Some of these results are doubtful; see the notes after them.", "structure": {"cell": {"a": 3.546, "c": 21.336}, "sites": [["Mo", "3a", 0, 0, 0], ["Te", "3a", 0, 0, 0.2494], ["Te", "3a", 0, 0, 0.4174]], "relaxed_in": "r²SCAN+rVV10", "starting_structure": "a calculated one from the Alexandria database"}, "values": {"host_band_gap_eV": 1.18, "stable_charges": [0, -1], "transition_levels": [{"charges": "0/-1", "above_valence_band_eV": null, "below_conduction_band_eV": null}]}, "ground_state": {"method": "r²SCAN+rVV10", "program": "our DFT code", "energy_above_hull_meV_per_atom": 0, "magnetic_order": "none"}, "notes_on_the_results": {"notes": ["VASP then ran DD-RSH-CAM on three of the defect's structures and on the perfect cell, with the atoms held. Those are the states that were stable in r²SCAN or might become so, and the hybrid hasn't tested any other charge. The valence-band top is the perfect cell's highest level, moved by r²SCAN's step from its k-point to the true top, and the gap of 1.2 eV is DD-RSH-CAM's by our DFT code. These values leave out spin–orbit coupling, which narrows the ground state's gap by 0.02 eV. DD-RSH-CAM's share of exact exchange falls from 100% at short range to 6% at long range, which is the inverse of the crystal's electronic permittivity, and is half way between at 0.4 Å. Where a band edge is made of d levels whose shell isn't full, DD-RSH-CAM's gap can be far too wide: by 1 to 3 eV in the monoxides from MnO to NiO (Liu et al., 2020, J. Phys.: Condens. Matter 32, 015502). In our tests it is 0.7 eV too wide in TiO₂, whose shell is empty, and in LiCoO₂, whose cobalt has no moment, it is 6.5 eV where HSE06 gives 4.2.", "A carrier is widely spread in the hybrid. In so small a cell its exchange with itself and the size correction then make its level too deep, so that isn't settled. In our tests such acceptors came out 0.15 to 0.35 eV deeper than measured.", "As the Fermi level rises through the gap, the defect's charge goes from 0 to −1. (0/−1) isn't settled, and came out 0.14 eV above the valence-band top and 1.04 eV below the conduction-band bottom. No positive state was found to be stable in the gap (though the crossing (+1/0) lies only 0.21 eV inside the valence band).", "Counting from the valence-band top, the study from r²SCAN+rVV10's energies, in HSE06's gap of 1.2 eV, has (0/−1) shallow, about 0.078 eV from the valence-band top by a hydrogen-like model.", "At a charge of 0, with one unpaired electron and 50% of the atoms' spin on three Mo, it has 6 Te at 2.77 Å, where Mo had 6 Te at 2.72 Å. At a charge of −1, it has 6 Te at 2.77 Å, where Mo had 6 Te at 2.72 Å.", "At a charge of 0 a carrier has a wide orbital, which in so small a cell gains up to 0.12 eV too much by exchange with itself, so it may be bound that much less."]}, "run_times": {"this_property": ["Our DFT code, r²SCAN DFPT permittivity and Born charges with their ground state (3 atoms, 338 k-points, further k-points of its own for the field's response): 20 s on 4 vCPUs (AMD EPYC).", "Our DFT code, RPA@r²SCAN dielectric matrix at one q-point with its ground state (3 atoms, 16 k-points, 695 empty bands, 150 eV screening cutoff): 8 s on 4 vCPUs (AMD EPYC).", "Our DFT code, DD-RSH-CAM single point, 2 runs (3 atoms, 256 k-points): 26 to 37 s each on 16 vCPUs (AMD EPYC).", "Our DFT code, DD-RSH-CAM's screened stand-in single point with band energies (3 atoms, 256 k-points, bands at 4 k-points): 60 s on 16 vCPUs (AMD EPYC).", "Our DFT code, r²SCAN single point, 2 runs (3 atoms): 6 s (196 k-points) and 7 s (578 k-points) on 4 vCPUs (AMD EPYC).", "Our DFT code, r²SCAN single point with band energies, 3 runs (3 atoms): from 7 s (196 k-points, bands at 95 k-points) to 7 s (256 k-points, bands at 4 k-points) on 4 vCPUs (AMD EPYC), summing to 21 s.", "Our DFT code, HSE06 single point with band energies (3 atoms, 256 k-points, bands at 4 k-points): 49 s on 16 vCPUs (AMD EPYC).", "Our DFT code, r²SCAN DFPT Γ-point phonons, permittivity and Born charges with their ground state (3 atoms, 338 k-points, further k-points of its own for the field's response): 42 s on 4 vCPUs (AMD EPYC).", "pydefect, finite-size charge corrections, 9 runs: 2 to 3 s each on 4 vCPUs, summing to 22 s.", "Its runs, timed or not, include those on the perfect crystal, and the semilocal search for the defect's structures."]}}